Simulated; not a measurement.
{"material": "amorphous SiO₂/largely crystalline HfO₂ with an oxide layer of 75% Tm and 25% In", "family": "dipole layers between amorphous silica and largely crystalline hafnia", "design": {"dopant": "Tm", "codopant": "In", "share": 25}, "added_cations_1e14_per_cm2": {"In": 1.81, "Tm": 5.44}, "method": "Learned potentials made this structure. NEP89 quenched the two films, and PET-MAD relaxed them, and then, with every mass set to 25 u, melted the middle of the stack at 5000 K, held it at 3200 K for 4.5 ps, cooled it to 1400 K in 9 ps and then to 100 K, and relaxed it. r²SCAN in our DFT code at 500 eV (PAW, Γ point, dipole correction) then relaxed it for up to 12 steps, towards 0.12 eV/Å. Atoms tagged 0 stayed where the potentials put them, and those tagged 2 moved as one body. The undoped stacks' and crystalline oxides' values were calculated beforehand in our DFT code, with the same PAW files. A threshold shift is the vacuum step of a blank, which is the same stack with a layer of HfO₂, less this stack's. The learned potential is poor for open 4f shells, so it melted Lu in place of Tm, and only the DFT relaxation tells the two apart. There Tm is trivalent, with its 4f electrons held in the core, so their levels are left out of the gap.", "check_against_measurements": "This method missed its check: for six elements, differences between mean shifts were 0.32 V off, where 0.25 was allowed and predicting no change gives 0.44. That supports a large change's direction, and not its size. The other quantities are unchecked. No measured shift was compared for In. No measured shift was compared for Tm.", "limits": "There is no silicon channel, gate metal or fixed charge, and the layer was put at the interface by hand. The potentials have no explicit long-range electrostatics. PET-MAD's energies favour large dipoles more than r²SCAN's do, so it probably exaggerates differences between layers. The slab's free faces can set its gap. The melt's height is fixed by an assumed volume for each oxide, which the added thickness mostly repeats.", "note": "This is one small glass. Its step scatters from glass to glass by 0.6 to 1.2 V, depending on the layer, so only the mean of many is a prediction. A state's shares are as our DFT code divides it among the atoms, and another division would give other shares.", "caution": "Some of these results are doubtful; see the notes after them.", "zero_of_the_shifts": "The blank only adds HfO₂ to HfO₂, which should shift nothing, yet its vacuum step lies 0.26 ± 0.05 V from that of the stack with no layer, for an unknown cause. So the zero of these shifts is unsure by about that much, and those from the blank were mostly more negative than the measured ones. This layer's mean shift is negative from the blank and positive from the stack with no layer, so the calculation doesn't show which way it moves a threshold.", "threshold_shift_of_all_cells_V": {"mean": -0.171, "standard_error": 0.075, "cells": 128, "mean_from_the_stack_with_no_layer": 0.094}, "r2SCAN": {"vacuum_step_hafnia_less_silica_eV": -1.457, "slab_gap_eV": 3.307, "highest_filled_state_shares": {"Si": 0.02, "O": 0.95, "Hf": 0.01, "Tm": 0.01, "In": 0.0}, "lowest_empty_state_shares": {"Si": 0.04, "O": 0.52, "Hf": 0.01, "Tm": 0.04, "In": 0.39}, "threshold_shift_V": 0.061, "largest_force_left_eV_per_angstrom": 0.093, "dopants": {"In": {"effective_coordination_number": 4.21, "oxygen_bond_angstrom": 2.109, "share_of_its_oxygens_on_Si": 0.44, "share_of_its_oxygens_on_Hf": 0.56}, "Tm": {"effective_coordination_number": 5.2, "oxygen_bond_angstrom": 2.211, "share_of_its_oxygens_on_Si": 0.28, "share_of_its_oxygens_on_Hf": 0.72}}, "Si_O_Si_bridges": 42, "oxygens_on_one_Si": 12, "O_O_bonds": 0}, "structure_from_the_learned_potentials": {"cell_angstrom": [10.5, 10.5, 29.0], "elements": "Si O O Si O O O O O O O O O O Si O O O O Si O Si O Si O O O Si O O Si O Si Si O O O O O Si O O Si Si Si Si Si O O O O O O Si Si O O O Si Si Si Si O O O O O O Si Si O O O O Hf O O Hf Hf O O Hf O O O O O Hf Hf O O Hf Hf O O Hf O O O O O Hf O O O Hf Hf Hf O O Hf O O O Hf O O O O O O O O Hf O Hf Hf Hf Hf O O O O O O O O Hf Hf Hf Hf O O O O O O O Tm Tm O O O Tm O O Tm O O O Tm In Tm In", "tags": "10011111001101001000000010101101100110010001010000011001001111001111100122122122222111111222112121112121222112121222112211221121211122121222111111111111111111111111", "positions_angstrom": [[5.343, 5.157, 9.904], [6.033, 1.217, 6.285], [3.886, 8.082, 8.601], [5.785, 5.239, 16.198], [1.009, 1.438, 14.1], [8.525, 5.094, 11.455], [0.046, 0.961, 9.156], [0.441, 4.882, 18.179], [4.447, 2.524, 8.012], [1.002, 2.716, 5.249], [2.496, 3.486, 12.708], [6.788, 0.256, 12.059], [8.086, 0.843, 7.971], [1.503, 7.678, 9.746], [3.244, 1.565, 8.542], [6.092, 9.52, 7.818], [0.031, 3.848, 13.721], [9.304, 9.105, 8.02], [6.905, 5.936, 6.014], [1.547, 9.244, 5.852], [5.449, 5.414, 8.264], [9.769, 4.477, 8.481], [0.288, 3.91, 7.381], [2.596, 6.413, 5.975], [10.158, 7.275, 11.43], [10.462, 9.365, 5.573], [8.64, 10.306, 10.325], [6.982, 0.121, 6.988], [5.612, 6.58, 10.62], [1.725, 5.689, 11.528], [2.14, 1.703, 5.863], [4.456, 6.128, 15.776], [3.071, 4.872, 11.995], [4.805, 9.402, 8.788], [7.857, 9.764, 5.919], [8.913, 3.459, 9.362], [5.397, 8.392, 12.75], [8.753, 5.523, 7.791], [1.642, 5.239, 5.377], [1.033, 2.78, 13.047], [5.622, 3.816, 6.113], [9.032, 7.354, 5.956], [8.516, 5.862, 6.227], [8.239, 0.693, 11.635], [4.952, 2.414, 6.461], [1.105, 1.195, 10.414], [9.152, 8.893, 6.385], [4.192, 6.049, 5.956], [2.104, 0.169, 5.311], [2.278, 7.878, 5.27], [9.487, 4.816, 5.366], [2.532, 1.863, 9.942], [1.486, 10.245, 10.964], [5.515, 5.344, 6.628], [2.284, 7.912, 8.353], [5.507, 9.153, 10.247], [2.138, 6.531, 7.53], [2.01, 1.713, 7.499], [9.217, 0.058, 8.845], [8.723, 6.582, 12.089], [0.79, 6.434, 10.494], [8.014, 3.722, 10.697], [3.814, 0.082, 8.379], [1.738, 9.137, 7.456], [0.132, 5.389, 9.51], [0.548, 2.199, 11.572], [6.481, 4.042, 10.287], [8.229, 2.334, 11.507], [6.014, 7.997, 11.297], [0.465, 4.179, 5.791], [3.65, 2.209, 5.514], [7.622, 7.698, 11.657], [7.261, 10.126, 23.685], [2.013, 3.115, 23.702], [2.713, 6.179, 16.742], [2.013, 10.12, 23.69], [4.456, 6.612, 23.751], [10.186, 10.233, 18.039], [5.885, 3.115, 22.211], [9.7, 3.119, 23.748], [7.26, 3.122, 23.679], [0.64, 10.12, 22.219], [9.702, 6.622, 23.742], [5.437, 9.013, 15.414], [8.651, 8.83, 18.266], [3.304, 9.901, 18.968], [3.476, 2.651, 19.275], [7.244, 1.525, 19.554], [6.926, 4.919, 19.55], [2.013, 6.622, 23.701], [4.456, 3.11, 23.746], [0.642, 3.121, 22.228], [10.05, 6.712, 18.406], [3.951, 4.616, 10.599], [10.026, 4.87, 21.933], [2.091, 8.316, 19.613], [2.049, 8.368, 21.739], [0.84, 10.071, 20.036], [9.428, 6.754, 16.52], [6.029, 8.334, 17.881], [7.297, 8.369, 21.734], [10.06, 2.937, 18.149], [10.024, 8.371, 21.927], [5.903, 4.992, 17.831], [2.052, 4.872, 21.746], [8.555, 8.37, 23.316], [3.305, 1.362, 23.324], [7.101, 8.281, 19.561], [0.76, 8.359, 18.111], [7.299, 4.878, 21.73], [2.182, 1.234, 19.621], [4.456, 10.112, 23.749], [8.335, 3.491, 18.98], [9.702, 10.12, 23.742], [8.552, 1.37, 23.313], [7.296, 1.371, 21.727], [1.078, 1.357, 17.95], [5.955, 6.661, 20.151], [10.024, 1.373, 21.929], [4.769, 1.363, 21.927], [9.143, 1.066, 19.208], [0.844, 2.959, 19.991], [4.774, 4.866, 21.936], [3.305, 8.362, 23.324], [1.298, 5.942, 15.415], [9.965, 5.314, 15.063], [8.552, 4.87, 23.316], [9.431, 0.562, 14.836], [5.886, 10.116, 22.216], [9.262, 1.367, 16.758], [2.978, 6.729, 18.702], [8.321, 6.46, 19.332], [2.049, 1.375, 21.739], [4.773, 8.364, 21.933], [9.229, 3.878, 16.35], [7.262, 6.621, 23.695], [6.417, 10.168, 20.027], [0.643, 6.621, 22.224], [5.891, 6.616, 22.221], [3.308, 4.863, 23.329], [4.454, 9.43, 17.154], [3.814, 5.837, 13.018], [2.082, 8.899, 13.642], [0.799, 6.695, 20.141], [3.768, 0.719, 16.416], [9.419, 0.122, 12.727], [8.278, 9.389, 14.887], [3.01, 4.336, 17.34], [6.507, 10.116, 13.965], [7.615, 7.932, 16.274], [9.071, 6.475, 13.644], [7.015, 6.037, 15.595], [0.218, 9.963, 16.005], [2.246, 4.624, 19.467], [3.023, 8.403, 16.262], [6.084, 3.141, 20.149], [3.935, 7.614, 14.071], [7.599, 1.418, 14.609], [5.675, 3.662, 15.732], [6.332, 1.664, 17.741], [2.085, 10.349, 15.228], [0.526, 9.163, 12.307], [4.389, 2.649, 17.325], [7.5, 2.667, 16.235]]}, "structure_after_r2SCAN": {"cell_angstrom": [10.5, 10.5, 29.0], "elements": "Si O O Si O O O O O O O O O O Si O O O O Si O Si O Si O O O Si O O Si O Si Si O O O O O Si O O Si Si Si Si Si O O O O O O Si Si O O O Si Si Si Si O O O O O O Si Si O O O O Hf O O Hf Hf O O Hf O O O O O Hf Hf O O Hf Hf O O Hf O O O O O Hf O O O Hf Hf Hf O O Hf O O O Hf O O O O O O O O Hf O Hf Hf Hf Hf O O O O O O O O Hf Hf Hf Hf O O O O O O O Tm Tm O O O Tm O O Tm O O O Tm In Tm In", "tags": "10011111001101001000000010101101100110010001010000011001001111001111100122122122222111111222112121112121222112121222112211221121211122121222111111111111111111111111", "positions_angstrom": [[5.274, 5.101, 9.882], [6.033, 1.217, 6.285], [3.886, 8.082, 8.601], [5.395, 5.086, 15.985], [0.905, 1.404, 14.028], [8.45, 5.051, 11.36], [0.042, 0.951, 9.104], [-0.008, 4.701, 18.029], [4.447, 2.524, 8.012], [1.002, 2.716, 5.249], [2.378, 3.442, 12.666], [6.698, 0.171, 11.957], [8.086, 0.843, 7.971], [1.472, 7.666, 9.735], [3.244, 1.565, 8.542], [6.092, 9.52, 7.818], [-0.131, 3.782, 13.618], [9.304, 9.105, 8.02], [6.905, 5.936, 6.014], [1.547, 9.244, 5.852], [5.449, 5.414, 8.264], [9.769, 4.477, 8.481], [0.288, 3.91, 7.381], [2.596, 6.413, 5.975], [10.08, 7.224, 11.39], [10.462, 9.365, 5.573], [8.64, 10.26, 10.293], [6.982, 0.121, 6.988], [5.505, 6.522, 10.609], [1.708, 5.713, 11.538], [2.14, 1.703, 5.863], [4.088, 6.03, 15.677], [3.012, 4.801, 11.959], [4.805, 9.402, 8.788], [7.857, 9.764, 5.919], [8.888, 3.435, 9.312], [5.249, 8.324, 12.682], [8.753, 5.523, 7.791], [1.642, 5.239, 5.377], [0.913, 2.722, 12.99], [5.622, 3.816, 6.113], [9.032, 7.354, 5.956], [8.516, 5.862, 6.227], [8.143, 0.641, 11.567], [4.952, 2.414, 6.461], [1.083, 1.177, 10.37], [9.152, 8.893, 6.385], [4.192, 6.049, 5.956], [2.104, 0.169, 5.311], [2.278, 7.878, 5.27], [9.487, 4.816, 5.366], [2.52, 1.849, 9.939], [1.45, 10.22, 10.918], [5.515, 5.344, 6.628], [2.284, 7.912, 8.353], [5.483, 9.124, 10.234], [2.138, 6.531, 7.53], [2.01, 1.713, 7.499], [9.217, 0.052, 8.825], [8.622, 6.532, 11.993], [0.762, 6.423, 10.491], [7.949, 3.67, 10.622], [3.814, 0.082, 8.379], [1.738, 9.137, 7.456], [0.143, 5.349, 9.518], [0.457, 2.16, 11.502], [6.41, 3.979, 10.233], [8.125, 2.277, 11.431], [5.932, 7.937, 11.259], [0.465, 4.179, 5.791], [3.65, 2.209, 5.514], [7.539, 7.656, 11.562], [6.77, 9.931, 23.499], [1.523, 2.92, 23.516], [2.37, 6.111, 16.656], [1.523, 9.924, 23.504], [3.966, 6.417, 23.565], [9.744, 10.038, 17.897], [5.395, 2.92, 22.025], [9.21, 2.924, 23.562], [6.77, 2.927, 23.492], [0.15, 9.925, 22.032], [9.212, 6.427, 23.556], [5.074, 8.95, 15.298], [8.227, 8.62, 18.091], [2.874, 9.738, 18.856], [3.006, 2.491, 19.116], [6.791, 1.325, 19.376], [6.5, 4.722, 19.379], [1.522, 6.427, 23.515], [3.966, 2.915, 23.56], [0.152, 2.926, 22.041], [9.603, 6.528, 18.237], [3.875, 4.543, 10.55], [9.535, 4.675, 21.747], [1.642, 8.14, 19.449], [1.559, 8.172, 21.553], [0.371, 9.889, 19.85], [8.979, 6.576, 16.366], [5.63, 8.118, 17.696], [6.807, 8.174, 21.548], [9.627, 2.742, 17.991], [9.533, 8.176, 21.741], [5.55, 4.787, 17.613], [1.562, 4.677, 21.56], [8.065, 8.175, 23.13], [2.814, 1.167, 23.138], [6.666, 8.068, 19.385], [0.345, 8.161, 17.928], [6.808, 4.682, 21.544], [1.744, 1.053, 19.451], [3.966, 9.917, 23.563], [7.888, 3.292, 18.798], [9.212, 9.925, 23.556], [8.062, 1.175, 23.127], [6.806, 1.176, 21.541], [0.657, 1.162, 17.773], [5.501, 6.461, 19.96], [9.534, 1.178, 21.743], [4.279, 1.168, 21.741], [8.683, 0.853, 19.066], [0.378, 2.761, 19.819], [4.284, 4.671, 21.75], [2.814, 8.167, 23.138], [0.951, 5.89, 15.349], [9.674, 5.181, 14.947], [8.062, 4.675, 23.13], [9.043, 0.425, 14.734], [5.396, 9.921, 22.03], [8.827, 1.204, 16.648], [2.567, 6.551, 18.64], [7.891, 6.265, 19.2], [1.558, 1.18, 21.553], [4.282, 8.169, 21.747], [8.87, 3.712, 16.172], [6.772, 6.426, 23.509], [5.936, 9.967, 19.819], [0.153, 6.426, 22.038], [5.401, 6.421, 22.035], [2.818, 4.668, 23.143], [4.123, 9.348, 17.083], [3.811, 5.711, 12.983], [1.909, 8.833, 13.58], [0.329, 6.524, 19.967], [3.417, 0.623, 16.337], [9.303, 0.09, 12.676], [7.824, 9.352, 14.733], [2.62, 4.243, 17.212], [6.072, 10.176, 13.836], [7.201, 7.792, 16.062], [8.862, 6.407, 13.562], [6.607, 5.885, 15.354], [-0.179, 9.816, 15.863], [1.786, 4.447, 19.301], [2.706, 8.307, 16.226], [5.616, 2.952, 19.949], [3.729, 7.537, 13.988], [7.291, 1.398, 14.433], [5.248, 3.517, 15.517], [5.926, 1.478, 17.545], [1.749, 10.259, 15.191], [0.402, 9.162, 12.211], [3.998, 2.573, 17.197], [7.095, 2.58, 16.091]]}, "notes_on_the_results": {"known_limit": "Where our DFT code holds a lanthanide's 4f shell in the core, it uses pslibrary's PAW files with an added f projector. That projector was set by agreement with VASP, so a repeat in VASP isn't wholly independent. "}, "run_times": ["melt and quench of 2 cells with the learned potential PET-MAD, 64 runs (164 atoms): 2,062 to 6,628 s each on 4 vCPUs (AMD EPYC, Intel Xeon).", "r²SCAN relaxation in our DFT code, 128 runs (164 atoms): 166 to 1,168 s each on 16 vCPUs (AMD EPYC, Intel Xeon).", "HSE06 single point in our DFT code, 4 runs (164 atoms): 522 to 1,091 s each on 16 vCPUs (AMD EPYC, Intel Xeon)."]}